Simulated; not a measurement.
{"formula": "Y2WCoSi2C", "space_group": "Cm", "property": "plasma frequency and Fermi velocity", "method": {"name": "r²SCAN", "program": "The DFT code and BoltzTraP2 26.3.1", "known_error": "In our tests on 28 metals, its plasma frequencies missed the measured ones by 13% in the median and were mostly too high, most of all in the magnets Fe and FeSn, at 1.7 and 2.6 times the measured."}, "notes": ["BoltzTraP2 interpolated the bands from 466 irreducible k-points. The sums over the Fermi surface are at 300 K, without spin–orbit coupling. The plasma frequency is Drude's, unscreened. All electrons are taken to have one mean free path λ, which isn't calculated. Correlations that make electrons heavier are left out.", "The remaining notes are on the crystal's structure and ground state.", "r²SCAN puts the magnetic metals Cr, Fe and Co too low in energy beside many of their compounds, so one that has been made can seem unstable, most of all where that element is among its competing phases."], "values": {"plasma_frequency_eV": 2.5, "rms_fermi_velocity_1e5_m_per_s": 2.58, "resistivity_times_mean_free_path_1e-16_ohm_m2": 21.7, "lowest_plasma_frequency_eV": 2.28, "highest_plasma_frequency_eV": 2.69, "resistivity_times_mean_free_path_along_best_axis_1e-16_ohm_m2": 19.6, "resistivity_times_mean_free_path_along_worst_axis_1e-16_ohm_m2": 25.0}, "structure": {"cell": {"a": 10.877, "b": 3.883, "c": 6.954, "beta": 128.02}, "sites": [["Y", "2a", 0, 0, 0], ["Y", "2a", 0.1362, 0, 0.5947], ["W", "2a", 0.369, 0, 0.2088], ["Co", "2a", 0.7722, 0, 0.3838], ["Si", "2a", 0.4068, 0, 0.597], ["Si", "2a", 0.7011, 0, 0.9799], ["C", "2a", 0.577, 0, 0.3041]], "relaxed_in": "r²SCAN", "starting_structure": "a calculated one from the Open Quantum Materials Database"}, "ground_state": {"method": "r²SCAN", "program": "dft", "energy_above_hull_meV_per_atom": 75, "magnetic_order": "none"}, "notes_on_the_results": {"notes": ["The plasma frequency is 2.69 eV along b, 2.52 at 14° from a and 2.28 at 14° from the normal to the ab plane, with a root mean square of 2.50. On their own k-mesh, these sums have 0.59 states per eV and atom at the Fermi level.", "The resistivity times λ is 19.6 × 10⁻¹⁶ Ω m² along b, 21.0 at 8° from a and 25.0 at 8° from the normal to the ab plane, with a harmonic mean of 21.7."]}, "run_times": {"this_property": ["r²SCAN single point with band energies, 3 runs (7 atoms, 400 k-points): from 10 s (bands at 466 k-points) to 11 s (bands at 186 k-points) on 16 vCPUs, summing to 31 s.", "BoltzTraP2, band interpolation and Boltzmann transport, 2 runs (7 atoms, 3 bands): 2 s (186 irreducible k-points) and 3 s (466 irreducible k-points) on 4 vCPUs (AMD EPYC).", "Together these used 8.6 vCPU-minutes."]}}